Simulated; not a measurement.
{"formula": "CePd4Sn", "space_group": "Cmce", "property": "a calculation that gave no result", "of": {"calculation": "relaxation and ground state"}, "method": {"name": "r²SCAN", "program": "dft"}, "structure": {"cell": {"a": 9.032, "b": 23.973, "c": 8.377}, "sites": [["Ce", "8f", 0, 0.0374, 0.2291], ["Ce", "8f", 0, 0.1918, 0.5778], ["Pd", "8d", 0.235, 0, 0], ["Pd", "8f", 0, 0.06, 0.5815], ["Pd", "8f", 0, 0.0881, 0.9217], ["Pd", "8f", 0, 0.1586, 0.1952], ["Pd", "16g", 0.1589, 0.1979, 0.9079], ["Pd", "16g", 0.2227, 0.1099, 0.4103], ["Sn", "8e", 0.25, 0.2126, 0.25], ["Sn", "8e", 0.25, 0.4097, 0.25]], "relaxed_in": null, "starting_structure": "a calculated one from the Materials Project"}, "notes_on_the_results": {"notes": ["It was stopped before it finished."]}, "run_times": {"relaxation_and_ground_state": ["The learned potential PET-MAD, first guess at the structure, which DFT may not use (48 atoms): 15 s on 4 vCPUs (AMD EPYC).", "r²SCAN single point, with its SCF unconverged, 40 runs (spin-polarised): from 13 min (48 atoms, 15 k-points) to 87 min (48 atoms, 75 k-points, light settings) on 16 vCPUs, summing to 29 h.", "r²SCAN single point, 13 runs (48 atoms, spin-polarised): from 6.8 min (75 k-points, light settings) to 1.9 h (120 k-points) on 32 vCPUs, summing to 9.6 h.", "r²SCAN single point, 8 runs (spin-polarised, light settings): from 8.2 min (48 atoms, 64 k-points) to 48 min (96 atoms, 32 k-points) on 16 vCPUs, summing to 3.6 h.", "r²SCAN relaxation, with its SCF unconverged (48 atoms, 75 k-points, spin-polarised): 31 min on 16 vCPUs (Intel Xeon).", "r²SCAN relaxation (48 atoms, 75 k-points, spin-polarised, 6 steps): 2.3 h on 32 vCPUs (Intel Xeon).", "r²SCAN single point (48 atoms, 75 k-points, light settings): 20 s on 16 vCPUs (AMD EPYC).", "Together these used 913 vCPU-hours."]}}